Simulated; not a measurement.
{"formula": "YNi4Ga8", "space_group": "I4/mmm", "property": "electric field gradients and quadrupole couplings", "method": {"name": "r²SCAN", "program": "our DFT code", "known_error": "In our tests on 74 crystals, 83 quadrupole couplings of various elements lay typically 10% from the measured ones, and within 25% four times in five, though small ones can be far off."}, "notes": ["The gradients are for atoms at rest. Vzz is the tensor's principal value of largest size. A coupling is the size of eQVzz/h, for the isotope's tabulated quadrupole moment Q (Stone, IAEA, INDC(NDS)-0833, 2021). A site's number counts its element's sites in the structure's order.", "The gradient at Ni is less sure than the known error says. In our repeats of gradients over 0.3 × 10²¹ V/m² that passed our other checks, our DFT code's and VASP's sizes differed by over a quarter at 17 of 48 sites of Ni and 12 of 44 of Ir, against 4% of all others."], "caution": "Some of these results are doubtful; see the notes after them.", "values": {"sites": {"Y": {"Vzz_1e21_V_per_m2": 3.65, "asymmetry": 0.0}, "Ni": {"Vzz_1e21_V_per_m2": -2.8, "asymmetry": 0.09, "isotope": "61Ni", "quadrupole_coupling_size_MHz": 11.0, "highest_NQR_line_MHz": 5.5}, "Ga1": {"Vzz_1e21_V_per_m2": 6.46, "asymmetry": 0.16, "Vzz_axis": "along c", "isotope": "69Ga", "quadrupole_coupling_size_MHz": 26.7, "highest_NQR_line_MHz": 13.4}, "Ga2": {"Vzz_1e21_V_per_m2": 6.96, "asymmetry": 0.49, "Vzz_axis": "at right angles to c", "isotope": "69Ga", "quadrupole_coupling_size_MHz": 28.8, "highest_NQR_line_MHz": 15.0}}}, "structure": {"cell": {"a": 8.48, "c": 5.127}, "sites": [["Y", "2a", 0, 0, 0], ["Ni", "8f", 0.25, 0.25, 0.25], ["Ga", "8i", 0.343, 0, 0], ["Ga", "8j", 0.2767, 0.5, 0]], "relaxed_in": "r²SCAN", "starting_structure": "a calculated one from the Alexandria database"}, "ground_state": {"method": "r²SCAN", "program": "our DFT code", "energy_above_hull_meV_per_atom": 63, "magnetic_order": "none"}, "notes_on_the_results": {"notes": ["By Löwdin's projections, Ga1's p orbital along the axis of Vzz holds 0.64 electrons, and the two across it 0.81 each on average; Ga2's p orbital along the axis of Vzz holds 0.67 electrons, and the two across it 0.84 each on average. These counts move charge from anions to cations, so they compare only between sites with like neighbours, and to about 0.03 electron. In our tests an imbalance of under 0.2 electron followed the gradient poorly.", "At Y and Ni, a coarser mesh of k-points may change the gradient by up to a quarter, or by 0.04 × 10²¹ V/m² where it is small."]}, "run_times": {"this_property": ["Our DFT code, r²SCAN single point with electric field gradients (13 atoms, 1,215 k-points): 11 s on 16 vCPUs (AMD EPYC).", "Our DFT code, r²SCAN single point with electric field gradients (13 atoms, 500 k-points): 49 s on 4 vCPUs (Intel Xeon).", "Our DFT code, r²SCAN single point (13 atoms, 500 k-points): 68 s on 4 vCPUs (Intel Xeon).", "Together these used 11 vCPU-minutes."]}}